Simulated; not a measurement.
{"formula": "HfVO4", "space_group": "C2/m", "property": "relaxed structure and formation energy", "method": {"name": "r²SCAN+U (U = 1 eV on V)", "program": "dft", "known_error": "On oxides and halides with a U in our tests, it missed measured formation enthalpies by 0.03 eV per atom and volumes by 1% on average."}, "notes": ["A learned potential took the relaxation's first steps, and DFT finished it. No distortion of lower symmetry was looked for, except any that an order of spins or orbitals brings, so the crystal may be unstable against one.", "The values with spin–orbit coupling rest on a further run, with no atom moved and the spins started along c. All the others leave it out.", "The hull is built from a list of measured and predicted phases of these elements, in the same method. Most of those were relaxed by a learned potential and then loosely by DFT, which in a few left the potential's cell as it was.", "The energies of the metals with a U, and of O₂, F₂ and Cl₂, each have a shift that is fitted to measured formation enthalpies.", "A label such as O1 counts that element's sites, in the structure's order.", "The formation energy is relative to hcp Hf, V's fitted energy and O₂'s fitted energy.", "Our list of phases has no other structure of this formula, so none was compared.", "In our tests on six oxides and oxyhalides of Ti or V with one d electron, the gap in r²SCAN with a U was 0.1 to 0.7 eV too narrow in three, but about 0.8 too wide in the three whose measured gaps are only 0.1 to 0.2 eV.", "r²SCAN+U can choose the wrong magnetic order, or give one to a crystal that really has none.", "A U can give moments to a compound with one d electron that really has none, as it does the metal SrVO₃, and VO₂, whose ions really pair."], "caution": "Some of these results are doubtful; see the notes after them.", "structure": {"cell": {"a": 12.718, "b": 3.86, "c": 6.651, "beta": 107.38}, "sites": [["Hf", "4i", 0.1049, 0, 0.2097], ["V", "4i", 0.1952, 0, 0.7932], ["O", "4i", 0.0605, 0, 0.8788], ["O", "4i", 0.1287, 0, 0.5346], ["O", "4i", 0.265, 0, 0.1407], ["O", "4i", 0.3465, 0, 0.7681]], "relaxed_in": "r²SCAN+U (U = 1 eV on V)", "before_relaxation": {"source": "a calculated one from the Alexandria database", "space_group": "C2/m", "cell": {"a": 12.838, "b": 3.911, "c": 6.689, "beta": 107.08}, "sites": [["Hf", "4i", 0.1035, 0, 0.2096], ["V", "4i", 0.1974, 0, 0.7966], ["O", "4i", 0.0601, 0, 0.8777], ["O", "4i", 0.1314, 0, 0.5318], ["O", "4i", 0.2629, 0, 0.1386], ["O", "4i", 0.3497, 0, 0.7741]]}}, "values": {"formation_energy_eV_per_atom": -3.134, "energy_above_hull_meV_per_atom": 45, "band_gap_eV": 1.43, "gap_is_direct": false, "least_direct_gap_eV": 1.48, "density_g_per_cm3": 6.26, "volume_Å3_per_atom": 12.98, "magnetic_order": "ferromagnetic", "kind_of_order_is_decided_in_this_method": false, "net_moment_μB_per_formula_unit": 1.0, "formation_energy_with_spin_orbit_eV_per_atom": -3.133, "band_gap_with_spin_orbit_eV": 1.43, "dimensions_of_bonding": 3, "is_polar": false, "nearest_neighbours_Å": {"V–O": 1.67, "Hf–O": 2.01}, "neighbours": {"Hf": "6 O at 2.01 to 2.22 Å", "V": "6 O (1 at 1.67 and 5 at 1.96 to 2.22 Å) [VO₆ octahedron, uneven bonds, angles 77 to 104°]", "O1": "1 V at 1.96 Å and 2 Hf at 2.01 and 2.10 Å", "O2": "1 V at 1.67 Å and 1 Hf at 2.09 Å (V–O–Hf 159°)", "O3": "3 V (2 at 2.01 and 1 at 2.22 Å) and 1 Hf at 2.22 Å", "O4": "1 V at 1.98 Å and 2 Hf at 2.02 Å"}, "shortest_distances_of_other_pairs_Å": {"Hf–V": 3.2, "Hf–Hf": 3.23, "V–V": 3.31}, "lowest_mixture_of_other_formulas": [{"formula": "HfO2", "space_group": "P2_1/c", "share_of_atoms": 0.5, "formation_energy_eV_per_atom": -3.9, "structure_is_from": "the Materials Project"}, {"formula": "VO2", "space_group": "Pbca", "share_of_atoms": 0.5, "formation_energy_eV_per_atom": -2.459, "structure_is_from": "the Materials Project"}], "energy_above_that_mixture_meV_per_atom": 45}, "notes_on_the_results": {"notes": ["Another state ties with parallel spins, which are shown by convention.", "The relaxed crystal is itself among the listed phases, one from Alexandria.", "The magnetic order is undecided, since the lowest states are too close to rank with confidence.", "The gap depends on the order: in r²SCAN+U and on the same k-points, another state, with opposed spins and no net moment, has a gap that is 0.09 eV wider.", "Occupations of the d shells' natural orbitals, out of 1 for each spin, with U = 1 eV on V: V, majority 0.98, 0.35, 0.27 × 2, 0.24 and minority 0.31, 0.26, 0.20, 0.19, 0.10.", "The electrons with a U may settle in several states, and this is the lowest that a search found in this cell.", "The band gap is indirect, from a point near k = (0.02, 0.46, 0.47) to a point near k = (0.85, 0.37, 0.04). Both edges of the gap belong to the majority spin. The least direct gap within one spin lies at a point near k = (0.02, 0.48, 0.05). Here k is in the reciprocal axes of the conventional cell."]}, "run_times": {"relaxation_and_ground_state": ["The learned potential PET-OMat, first guess at the structure, which DFT may not use (12 atoms): 13 s on 4 vCPUs (AMD EPYC).", "r²SCAN+U single point, 11 runs (12 atoms): from 8 s (72 k-points, light settings) to 38 s (72 k-points, spin-polarised) on 4 vCPUs, summing to 3.7 min.", "r²SCAN+U single point, 15 runs (spin-polarised): from 8 s (24 atoms, 36 k-points, light settings) to 41 s (48 atoms, 48 k-points, light settings) on 16 vCPUs, summing to 4.3 min.", "r²SCAN+U search for the lowest filling of the orbitals, 2 runs (12 atoms, 16 k-points, spin-polarised, light settings): 17 to 23 s each on 4 vCPUs (AMD EPYC).", "r²SCAN+U relaxation (12 atoms, 72 k-points, spin-polarised, 8 steps): 30 s on 16 vCPUs (AMD EPYC).", "r²SCAN+U single point with band energies, 3 runs (12 atoms, 240 k-points, spin-polarised): from 23 s (bands at 45 k-points) to 27 s (bands at 140 k-points) on 16 vCPUs, summing to 75 s.", "r²SCAN+U+SOC single point with band energies (12 atoms, 36 k-points, bands at 21 k-points): 40 s on 16 vCPUs (AMD EPYC).", "Together these used 2.1 vCPU-hours."]}}